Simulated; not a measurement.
{"formula": "Mg5CuAg6", "space_group": "Immm", "property": "relaxed structure and formation energy", "method": {"name": "r²SCAN", "program": "dft", "known_error": "On alloys and other crystals with few anions or none in our tests, it missed measured formation enthalpies by 0.05 eV per atom and volumes by 1.5% on average. Its competing phases and elements may have used any of our builds. Put on one zero, their energies agreed within 0.13 meV per atom in nine of ten, but about one magnetic run in fifty ended in another state."}, "notes": ["A learned potential took the relaxation's first steps, and DFT finished it. No distortion of lower symmetry was looked for, except any that an order of spins or orbitals brings, so the crystal may be unstable against one.", "The hull is built from a list of measured and predicted phases of these elements, in the same method. Most of those were relaxed by a learned potential and then loosely by DFT, which in a few left the potential's cell as it was.", "In our tests the cohesive energies of 22 transition metals missed by 0.4 eV per atom on average, and a compound carries its elements' errors in proportion.", "The states at the Fermi level are averaged over about 0.1 eV.", "A label such as Mg1 counts that element's sites, in the structure's order.", "The formation energy is relative to hcp Mg, fcc Cu and fcc Ag.", "Our list of phases has no other structure of this formula, so none was compared."], "structure": {"cell": {"a": 4.615, "b": 6.506, "c": 13.863}, "sites": [["Mg", "2a", 0, 0, 0], ["Mg", "4i", 0, 0, 0.3273], ["Mg", "4j", 0.5, 0, 0.166], ["Cu", "2d", 0.5, 0, 0.5], ["Ag", "4h", 0, 0.2323, 0.5], ["Ag", "8l", 0, 0.2602, 0.1587]], "relaxed_in": "r²SCAN", "before_relaxation": {"source": "a calculated one from the Alexandria database", "space_group": "Immm", "cell": {"a": 4.698, "b": 6.488, "c": 14.1}, "sites": [["Mg", "2a", 0, 0, 0], ["Mg", "4i", 0, 0, 0.3296], ["Mg", "4j", 0.5, 0, 0.1668], ["Cu", "2d", 0.5, 0, 0.5], ["Ag", "4h", 0, 0.2372, 0.5], ["Ag", "8l", 0, 0.2578, 0.1601]]}}, "values": {"formation_energy_eV_per_atom": -0.148, "energy_above_hull_meV_per_atom": 32, "cohesive_energy_eV_per_atom": 2.62, "band_gap_eV": 0.0, "states_at_fermi_level_per_eV_per_atom": 0.28, "unenhanced_sommerfeld_coefficient_mJ_per_K2_per_mol_of_atoms": 0.66, "density_g_per_cm3": 6.64, "volume_Å3_per_atom": 17.35, "magnetic_order": "none", "dimensions_of_bonding": 3, "is_polar": false, "nearest_neighbours_Å": {"Cu–Ag": 2.7, "Mg–Ag": 2.78}, "neighbours": {"Mg1": "8 Ag (4 at 2.78 and 4 at 2.89 Å), 2 Cu at 3.25 Å and 4 Mg at 3.26 Å", "Mg2": "8 Ag (4 at 2.79, 2 at 2.83 and 2 at 2.89 Å) and 4 Mg (2 at 3.21 and 2 at 3.25 Å)", "Mg3": "8 Ag (4 at 2.86 and 4 at 2.89 Å) and 6 Mg (2 at 3.21, 2 at 3.25 and 2 at 3.26 Å)", "Cu": "8 Ag (4 at 2.70 and 4 at 2.76 Å) and 6 Mg (2 at 3.25 and 4 at 3.33 Å)", "Ag1": "2 Cu at 2.76 Å, 6 Mg (2 at 2.83 and 4 at 2.89 Å) and 5 Ag (1 at 3.02 and 4 at 3.19 Å)", "Ag2": "1 Cu at 2.70 Å, 7 Mg at 2.78 to 2.89 Å and 3 Ag (1 at 3.12 and 2 at 3.19 Å)"}, "lowest_mixture_of_other_formulas": [{"formula": "MgAg", "space_group": "Pm-3m", "share_of_atoms": 0.625, "formation_energy_eV_per_atom": -0.211, "structure_is_from": "the Materials Project"}, {"formula": "MgAg3", "space_group": "Cmcm", "share_of_atoms": 0.25, "formation_energy_eV_per_atom": -0.13, "structure_is_by_analogy": true}, {"formula": "MgCu2", "space_group": "Fd-3m", "share_of_atoms": 0.125, "formation_energy_eV_per_atom": -0.126, "structure_is_from": "the Materials Project"}], "energy_above_that_mixture_meV_per_atom": 32}, "notes_on_the_results": {"notes": ["The relaxed crystal is itself among the listed phases, one from Alexandria.", "No lower state came from starting with parallel spins."]}, "run_times": {"relaxation_and_ground_state": ["The learned potential PET-MAD, first guess at the structure, which DFT may not use (12 atoms): 11 s on 4 vCPUs (AMD EPYC).", "r²SCAN single point, 4 runs (12 atoms): from 10 s (160 k-points, light settings) to 17 s (160 k-points, spin-polarised, light settings) on 4 vCPUs (AMD EPYC), summing to 59 s.", "r²SCAN single point (12 atoms, 480 k-points): 11 s on 16 vCPUs (AMD EPYC).", "r²SCAN relaxation, 2 runs (12 atoms): 10 s (192 k-points, 5 steps) and 16 s (480 k-points, 4 steps) on 16 vCPUs (AMD EPYC).", "r²SCAN single point with band energies (12 atoms, 192 k-points, bands at 175 k-points): 13 s on 16 vCPUs (AMD EPYC).", "Together these used 18 vCPU-minutes."]}}